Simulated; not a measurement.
{"formula": "Ag2CdGeCl6", "space_group": "R3", "property": "refractive index and optical absorption", "method": {"name": "r²SCAN+rVV10 by independent particles, moved to HSE06's gap, without excitons, local fields, phonons or spin–orbit coupling", "program": "dft", "known_error": "In our tests on 54 crystals with direct gaps over 1.2 eV, it missed the refractive index measured below the gap by 3% on average, while Abbe numbers were about a quarter too high, and absorption near the edge was often only half the measured."}, "notes": ["The onsets share the error of HSE06's gap. In our tests on 80 compounds of Cu or Ag, HSE06 missed the measured gap by 0.35 eV on average, and was usually too narrow.", "Coordinates of k are in the reciprocal axes of the conventional cell.", "The remaining notes are on the crystal's structure and ground state.", "r²SCAN+rVV10 puts Cu's and Ag's filled d levels too high, so such a compound's gap is typically 1 to 2 eV too narrow, and can close."], "values": {"refractive_index_at_long_wavelengths": 2.06, "electronic_permittivity": 4.23, "refractive_index_at_589_nm": 2.13, "refractive_index_at_589_nm_by_polarisation": {"across c": 2.14, "along c": 2.11}, "birefringence_at_long_wavelengths": 0.03, "birefringence_at_589_nm": 0.034, "abbe_number": 19, "onset_of_direct_absorption_at_1_per_μm_eV": 3.9, "onset_above_band_gap_eV": 0.26, "onset_of_direct_absorption_at_10_per_μm_eV": 4.15, "direct_absorption_at_589_nm_per_μm": 0, "efficiency_of_an_ideal_solar_cell_0.5_μm_thick_by_direct_absorption_percent": 0.1}, "structure": {"cell": {"a": 6.768, "c": 17.983}, "sites": [["Ag", "3a", 0, 0, 0], ["Ag", "3a", 0, 0, 0.4945], ["Cd", "3a", 0, 0, 0.7013], ["Ge", "3a", 0, 0, 0.2029], ["Cl", "9b", 0.0317, 0.3435, 0.7749], ["Cl", "9b", 0.0335, 0.6847, 0.2758]], "relaxed_in": "r²SCAN+rVV10", "starting_structure": "a calculated one from the Alexandria database"}, "ground_state": {"method": "r²SCAN+rVV10", "program": "dft", "energy_above_hull_meV_per_atom": 64, "magnetic_order": "none"}, "notes_on_the_results": {"notes": ["Every transition is moved up by 0.82 eV, which makes the least direct gap 3.90 eV, as in HSE06. The band gap in HSE06 is 3.64 eV, and without phonons nothing is absorbed between the two.", "The transition across r²SCAN+rVV10's least direct gap, at the zone-boundary point k = (0.5, 0, 0.5), is weak: its Kane energy 2|p|²/m is 0.50 eV, as a mean over polarisations (0.65 across c and 0.22 along c). The first transition at that point whose mean Kane energy is 1 eV or more lies 2.01 eV higher.", "The polarisations' onsets lie close together: their spread, from where one reaches 1 per μm to where all do, is 0.01 eV.", "Up to 11 eV, the mean ε₂, smoothed by 0.1 eV, has peaks of 4.0 at 5.5 eV, 4.7 at 6.6 eV, 4.4 at 8.5 eV and 3.8 at 9.9 eV."]}, "run_times": {"this_property": ["HSE06 single point with band energies (10 atoms, 50 k-points, bands at 3 k-points): 45 s on 16 vCPUs (Intel Xeon).", "r²SCAN+rVV10 single point with independent-particle optics (10 atoms, 4×4×4 k-mesh, 102 bands, k·p interpolation between the k-points): 54 s on 4 vCPUs (Intel Xeon).", "r²SCAN+rVV10 single point with independent-particle optics (10 atoms, 4×4×4 k-mesh, 1 k-point for the optics, 21 empty bands): 31 s on 4 vCPUs (Intel Xeon).", "Together these used 18 vCPU-minutes."]}}